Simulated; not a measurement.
{"title": "On GaF₃(01-12) at its fivefold site, SiCl₂(CH₃)₂ hands one Cl to one Ga atom, and leaves with one of the surface's halogen atoms", "sort": "barrier of a ligand exchange", "process": "A model of a step in thermal atomic layer etching. Materials and reagents are varied systematically, so this pair needn't be a known or workable etch.", "equation": "F* + SiCl₂(CH₃)₂ → Cl* + SiFCl(CH₃)₂", "notation": "A star marks what is bound to the surface. Each gas is the one written molecule, though some would condense or form dimers, as those of Al and Ga do strongly.", "surface": "GaF₃(01-12) at its fivefold site. The reacting atom is one of the top Ga atoms, chosen for its low coordination. It starts with 5 F as neighbours, of which no F is terminal. Only paths that hand the ligand to that atom were searched.", "series": [{"series": "On fluorides and fluorinated surfaces, SiCl₂(CH₃)₂ hands one Cl to a metal atom, and leaves with one of the surface's halogen atoms", "what_changes": "the surface", "here": "GaF₃(01-12) at its fivefold site"}, {"series": "On surfaces of GaF₃, SiCl₂(CH₃)₂ hands one Cl to a metal atom, and leaves with one of the surface's halogen atoms", "what_changes": "the face or the site", "here": "GaF₃(01-12) at its fivefold site"}, {"series": "On the fivefold site of the (01-12) face of a trifluoride of corner-sharing octahedra, SiCl₂(CH₃)₂ hands one Cl to a metal atom, and leaves with one of the surface's halogen atoms", "what_changes": "the compound", "here": "GaF₃"}, {"series": "On GaF₃(01-12) at its fivefold site, a reagent hands one Cl to one Ga atom, and leaves with one of the surface's halogen atoms", "what_changes": "the reagent", "here": "SiCl₂(CH₃)₂"}, {"series": "On GaF₃(01-12) at its fivefold site, a compound of Si hands one Cl to one Ga atom, and leaves with one of the surface's halogen atoms", "what_changes": "the ligands that stay", "here": "SiCl₂(CH₃)₂"}], "method": {"slab": "The slab was cut from the crystal, at r²SCAN+rVV10's lattice, as a stoichiometric and nonpolar one whose ending the learned potential PET-MAD chose. Both its sides were relaxed in r²SCAN+rVV10 before its lowest atoms were held. For this record DFT relaxed all but the 56 held atoms of the slab's 192 (Ga₄₈F₁₄₄), in a periodic cell of 14.21 by 14.21 Å at 86° (2.01 nm²) that is 27.5 Å high.", "dft": "Plane-wave PAW DFT, with a cutoff of 570 eV (around which the plane waves fade out), the Γ point alone, Gaussian smearing of 0.02 eV and a dipole correction. Each gas is one molecule in a box, at the same cutoff. Structures were converged on r²SCAN+rVV10's own forces, to 0.03 eV/Å unless a doubt says otherwise, by our optimiser, in which a learned potential only chooses the next point. Each energy is then a single point with a search for lower electronic states, magnetic ones included. The values in HSE06-D3(BJ), rev-vdW-DF2, RPBE and ωB97M-V are such single points on r²SCAN+rVV10's structures, and not those methods' own minima or saddles. RPBE has no dispersion term, so can put a state that dispersion binds, as it does a large adsorbed molecule, far too high.", "search": "Paths were searched with the potential PET-MAD (PET-MAD-S 1.6, learned from r²SCAN without spin), with D3(BJ) added. From 32 choices of reacting atoms it relaxed 255 poses with the bonds half made, tried to climb from 49 of them to saddles, and drove the bonds from 20 other starts, and found 27 paths, repeats included. The choices were of these sorts: Si goes to a terminal F that isn't bonded to that Ga atom; Si goes to a bridging F of the same Ga atom; Si goes to a bridging F that isn't bonded to that Ga atom. 6 of the lowest paths were then tried in DFT. The record gives one that runs downhill from the gas if there is one, and otherwise the lowest, preferring those without side reactions. Each saddle has a negative curvature in DFT, and was followed down on both sides. A lower path, or another reaction altogether, may exist. Any barrier between the gas and the path's start wasn't searched for in DFT. Where a path's products lie above its saddle, it was ranked mostly by their energy in the potential. The potential also searched for deeper bound states, from about 30 starts in which the ligand had already passed.", "zero_point_terms": "They are harmonic, from the vibrations of 19 atoms at and around the reacting bonds, with all the others held.", "warnings": "The optimiser's points go through the program's interface for dynamics, which can warn of a trajectory's energy whenever the search jumps to an unrelated structure. A real change of electronic state at a given structure shows against its single point, and is then listed as a doubt."}, "known_errors": ["This sort missed our check against the temperatures at which chlorosilanes begin to exchange Cl for F on fluoride powders, which tests only an order. Over 14 cases, the path's highest point over the free reagent in r²SCAN+rVV10 put 16 of 22 like pairs (73%) in the measured order, where the mark was 75% and chance gives 50%. No other reagent or sort of surface was tested. Si(CH₃)₄, which doesn't react, lay above SiCl₄ on 5 of the 5 fluorides that have both values, where the mark was 5 of 6. No single step's measured barrier was found.", "A search with twice the effort and another seed led DFT to a highest saddle or a product over 0.1 eV lower in 8 of 28 repeated cases (by up to 1.19 eV), and to another sort of outcome in 3. On bare oxides alone, it found a lower one in 4 of 7. A finer k-mesh changed 14 cases' energies by 0.003 eV on average (0.4% of their mean size), and by at most 0.01.", "Molecules and crystals passed our check of the changes between like cases, against measured or tabulated enthalpies, which include the vibrations that these energies lack. r²SCAN+rVV10's mean errors, with their shares of the enthalpies' mean size, were 0.17 eV (5%) for 19 sublimations of halides, 0.10 eV (9%) for 13 gaseous dimers and adducts, 0.31 eV (33%) for 9 gas reactions that each exchange two to four F for Cl (half of it from InF₃ alone) and 0.33 eV (35%) for 4 reactions that form gaseous acetylacetonates. In the first two groups its values mostly lie above the enthalpies. On r²SCAN+rVV10's structures the four shares were 4, 8, 50 and 52% in HSE06-D3(BJ); 11, 10, 39 and 46% in rev-vdW-DF2; 43, 42, 41 and 53% in RPBE; 4, 5, 35 and 24% in ωB97M-V.", "Energies are electronic ones, extrapolated to no smearing, with no zero-point, thermal or entropy terms and no spin–orbit coupling. They hold for this slab and coverage, and the slab's size wasn't varied for this case."], "reacting_bonds": {"site_and_mechanism": "Si goes to a terminal F that isn't bonded to that Ga atom", "bonds_to_form": ["Cl194–Ga44", "Si193–F183"], "bonds_to_break": ["Si193–Cl194"]}, "outcome": "One saddle was found on the path. This path's largest rise is from the path's end to the products apart. Off this path, a larger rise is the leaving molecule's desorption (with any later settling of the surface), after the exchange, from the most strongly bound state that a separate search found.", "values": [{"quantity": "barrier", "definition": "The energy of the saddle less that of the adsorbed complex. The path itself starts 0.08 eV above the latter, and no barrier between those two was calculated.", "eV": {"r²SCAN+rVV10": 0.45, "HSE06-D3(BJ)": 0.5, "rev-vdW-DF2": 0.48, "RPBE": 0.64, "ωB97M-V": 0.45}, "agreement": "The slab's 4 methods with dispersion span 0.05 eV, or 11% of r²SCAN+rVV10's value.", "zero_point_term_to_add_eV": {"r²SCAN+rVV10": -0.01}}, {"quantity": "saddle's energy from the gas", "definition": "The energy of the saddle less that of the reactants apart. It's negative where the saddle lies below the gas's level.", "eV": {"r²SCAN+rVV10": -0.66, "HSE06-D3(BJ)": -0.48, "rev-vdW-DF2": -0.42, "RPBE": 0.77, "ωB97M-V": -0.62}, "agreement": "The slab's 4 methods with dispersion agree on the sign, and span 0.24 eV, or 36% of r²SCAN+rVV10's value. RPBE, without dispersion, has the opposite sign to r²SCAN+rVV10.", "zero_point_term_to_add_eV": {"r²SCAN+rVV10": 0.02}}, {"quantity": "reverse barrier", "definition": "The energy of the saddle less that of the path's end.", "eV": {"r²SCAN+rVV10": 1.0, "HSE06-D3(BJ)": 0.94, "rev-vdW-DF2": 0.88, "RPBE": 0.69, "ωB97M-V": 1.02}, "agreement": "The slab's 4 methods with dispersion span 0.14 eV, or 14% of r²SCAN+rVV10's value.", "zero_point_term_to_add_eV": {"r²SCAN+rVV10": -0.02}}, {"quantity": "largest rise", "definition": "Each method's own largest rise from one state to a later one, between the reactants and the products, among the path's states that it calculated. In r²SCAN+rVV10 it's from the path's end to the products apart.", "eV": {"r²SCAN+rVV10": 0.98, "HSE06-D3(BJ)": 0.74, "rev-vdW-DF2": 0.63, "RPBE": 0.77, "ωB97M-V": 0.92}, "agreement": "The slab's 4 methods with dispersion span 0.35 eV, or 36% of r²SCAN+rVV10's value.", "zero_point_term_to_add_eV": {"r²SCAN+rVV10": -0.04}}, {"quantity": "adsorption energy", "definition": "The energy of the adsorbed complex less that of the reactants apart. It's negative where the gas binds, before it reacts. Only places near the reacting sites were searched.", "eV": {"r²SCAN+rVV10": -1.12, "HSE06-D3(BJ)": -0.99, "rev-vdW-DF2": -0.9, "RPBE": 0.13, "ωB97M-V": -1.06}, "agreement": "The slab's 4 methods with dispersion agree on the sign, and span 0.22 eV, or 20% of r²SCAN+rVV10's value. RPBE, without dispersion, has the opposite sign to r²SCAN+rVV10.", "zero_point_term_to_add_eV": {"r²SCAN+rVV10": 0.03}}, {"quantity": "reaction energy", "definition": "The energy of the products apart less that of the reactants apart. It's negative where the step releases energy. The surface after was relaxed from this path's end, and may not be in its lowest form.", "eV": {"r²SCAN+rVV10": -0.68, "HSE06-D3(BJ)": -0.69, "rev-vdW-DF2": -0.66, "RPBE": -0.53, "ωB97M-V": -0.72}, "agreement": "The slab's 4 methods with dispersion agree on the sign, and span 0.06 eV, or 9% of r²SCAN+rVV10's value. RPBE, without dispersion, has the same sign as r²SCAN+rVV10.", "zero_point_term_to_add_eV": {"r²SCAN+rVV10": 0.0}}, {"quantity": "reaction energy before anything leaves", "definition": "The energy of the path's end less that of the reactants apart.", "eV": {"r²SCAN+rVV10": -1.66, "HSE06-D3(BJ)": -1.43, "rev-vdW-DF2": -1.3, "RPBE": 0.08, "ωB97M-V": -1.64}, "agreement": "The slab's 4 methods with dispersion agree on the sign, and span 0.36 eV, or 22% of r²SCAN+rVV10's value. RPBE, without dispersion, has the opposite sign to r²SCAN+rVV10.", "zero_point_term_to_add_eV": {"r²SCAN+rVV10": 0.04}}, {"quantity": "desorption energy of what leaves", "definition": "The energy of the products apart less that of the path's end. It includes the surface's relaxation afterwards, and no barrier to it was searched for.", "eV": {"r²SCAN+rVV10": 0.98, "HSE06-D3(BJ)": 0.74, "rev-vdW-DF2": 0.63, "RPBE": -0.61, "ωB97M-V": 0.92}, "agreement": "The slab's 4 methods with dispersion agree on the sign, and span 0.35 eV, or 36% of r²SCAN+rVV10's value. RPBE, without dispersion, has the opposite sign to r²SCAN+rVV10.", "zero_point_term_to_add_eV": {"r²SCAN+rVV10": -0.04}}, {"quantity": "energy of the deepest bound state that a separate search found", "definition": "From the reactants apart. The potential proposed it, and DFT relaxed it. The way into it wasn't calculated. In it the exchange is done, and the molecule that is to leave is still adsorbed. It has the bonds Ga29–F183 1.97, Ga45–Cl194 2.14, F183–Si193 1.69, Si193–Cl195 2.03, Si193–C196 1.83 and Si193–C200 1.83 Å.", "eV": {"r²SCAN+rVV10": -2.07, "HSE06-D3(BJ)": -1.94, "rev-vdW-DF2": -1.77, "RPBE": -0.75, "ωB97M-V": -2.06}, "agreement": "The slab's 4 methods with dispersion agree on the sign, and span 0.30 eV, or 14% of r²SCAN+rVV10's value. RPBE, without dispersion, has the same sign as r²SCAN+rVV10."}, {"quantity": "rise from that state", "definition": "The energy of the leaving gas and the surface after the step, less that state's. It is the leaving molecule's desorption (with any later settling of the surface), after the exchange, from the most strongly bound state that a separate search found. It matters only if the molecule reaches that state. The other values count from the path's own states.", "eV": {"r²SCAN+rVV10": 1.38, "HSE06-D3(BJ)": 1.25, "rev-vdW-DF2": 1.11, "RPBE": 0.21, "ωB97M-V": 1.35}, "agreement": "The slab's 4 methods with dispersion span 0.27 eV, or 20% of r²SCAN+rVV10's value."}], "rate_constants": {"about": "log₁₀ of rates in s⁻¹ over one saddle at one site, by harmonic transition-state theory. Each takes its method's energies, and r²SCAN+rVV10's quantum vibrations of the atoms that the zero-point terms cover, with those under 50 cm⁻¹ raised to that. The spread is that of the methods with dispersion. It isn't the whole error, since tunnelling, other paths, anharmonic motion and the other atoms' entropy are left out. None is given where a barrier is too low for the theory, or from a molecule that the method binds by under 3kT. They haven't been checked against measurements, and aren't rates of growth or etching.", "tables": [{"of": "From the gas over the saddle. It's for a free site and an ideal gas at 1 Torr, and holds while adsorbed molecules mostly desorb again. None is given where they would mostly fill the site.", "rates": [{"celsius": 150, "log10_per_second": {"r²SCAN+rVV10": null, "HSE06-D3(BJ)": null, "rev-vdW-DF2": 4.0, "RPBE": -10.1, "ωB97M-V": null}}, {"celsius": 250, "log10_per_second": {"r²SCAN+rVV10": null, "HSE06-D3(BJ)": 3.9, "rev-vdW-DF2": 3.3, "RPBE": -8.2, "ωB97M-V": null}}, {"celsius": 350, "log10_per_second": {"r²SCAN+rVV10": null, "HSE06-D3(BJ)": 3.3, "rev-vdW-DF2": 2.8, "RPBE": -6.9, "ωB97M-V": 4.4}}]}, {"of": "From the adsorbed complex over the saddle. The molecule can desorb instead, so this doesn't rank gases by how readily they react. Another stretch of the step rises by more than this barrier, so the whole step can be slower.", "rates": [{"celsius": 150, "log10_per_second": {"r²SCAN+rVV10": 7.0, "HSE06-D3(BJ)": 6.4, "rev-vdW-DF2": 6.6, "RPBE": null, "ωB97M-V": 7.1}, "spread_in_decades": 0.7}, {"celsius": 250, "log10_per_second": {"r²SCAN+rVV10": 8.0, "HSE06-D3(BJ)": 7.5, "rev-vdW-DF2": 7.7, "RPBE": null, "ωB97M-V": 8.1}, "spread_in_decades": 0.6}, {"celsius": 350, "log10_per_second": {"r²SCAN+rVV10": 8.7, "HSE06-D3(BJ)": 8.3, "rev-vdW-DF2": 8.5, "RPBE": null, "ωB97M-V": 8.8}, "spread_in_decades": 0.5}]}, {"of": "Backwards from the path's end over the saddle. The molecule can desorb instead, so this doesn't rank gases by how readily they react.", "rates": [{"celsius": 150, "log10_per_second": {"r²SCAN+rVV10": 1.1, "HSE06-D3(BJ)": 1.8, "rev-vdW-DF2": 2.6, "RPBE": null, "ωB97M-V": 0.8}, "spread_in_decades": 1.8}, {"celsius": 250, "log10_per_second": {"r²SCAN+rVV10": 3.3, "HSE06-D3(BJ)": 3.9, "rev-vdW-DF2": 4.6, "RPBE": null, "ωB97M-V": 3.2}, "spread_in_decades": 1.4}, {"celsius": 350, "log10_per_second": {"r²SCAN+rVV10": 4.9, "HSE06-D3(BJ)": 5.4, "rev-vdW-DF2": 5.9, "RPBE": null, "ωB97M-V": 4.7}, "spread_in_decades": 1.2}]}]}, "notes": ["Once the gas had left, the ligand moved to another atom, from Ga44 to Ga45."], "states": {"about": "All of these are r²SCAN+rVV10's, unless a key names another method. An atom's number is its place in the cell, and a bonded neighbour is any atom within about 1.3 times the sum of the covalent radii, which at a saddle can be a mere contact. Energies count from the surface before the step, with any arriving gas far away. An imaginary wavenumber is from DFT's curvature along a direction that the optimiser's model gave, so its size is a lower limit. A slab's gap and edges are those of the whole thin slab at its k-points, surface states and underside included, so they aren't the material's own. Where a molecule has no bound empty level, its LUMO is a state of its box. The dipole is the whole cell's, and is positive where its positive end is on top.", "in_order": [{"state": "the surface before the step", "is": "a minimum", "bonded_neighbours_Å": {"Ga44": "F173 1.83, F96 1.84, F172 1.84, F171 1.85, F175 1.85", "F183": "Ga45 1.74"}, "bader_charges_e": {"Ga44": 2.23, "F183": -0.72}, "gap_eV": {"r²SCAN+rVV10": 4.49, "HSE06-D3(BJ)": 6.03}, "band_edges_from_the_vacuum_eV": {"r²SCAN+rVV10": {"highest_filled": -10.25, "lowest_empty": -5.76}, "HSE06-D3(BJ)": {"highest_filled": -11.43, "lowest_empty": -5.4}}, "dipole_e_Å": 0.0}, {"state": "the arriving gas", "is": "a molecule of SiC₂H₆Cl₂", "lengths_Å": {"Si193–Cl194": 2.06}, "bonded_neighbours_Å": {"Si193": "C196 1.85, C200 1.85, Cl194 2.06, Cl195 2.06", "Cl194": "Si193 2.06"}, "bader_charges_e": {"Si193": 2.97, "Cl194": -0.79}, "homo_lumo_gap_eV": {"r²SCAN+rVV10": 7.34, "HSE06-D3(BJ)": 7.61}}, {"state": "the adsorbed complex", "is": "a minimum off the path, the lowest that was found with the gas whole, which may lie at another site", "energy_eV": -1.12, "lengths_Å": {"Si193–Cl194": 2.18, "Cl194–Ga44": 2.39, "Cl194–F182": 2.98}, "bonded_neighbours_Å": {"Ga44": "F172 1.88, F96 1.88, F171 1.88, F175 1.89, F173 1.91, Cl194 2.39", "F182": "Ga46 1.74", "Si193": "C196 1.83, C200 1.83, Cl195 2.04, Cl194 2.18", "Cl194": "Si193 2.18, Ga44 2.39"}, "bader_charges_e": {"Ga44": 2.18, "F182": -0.73, "Si193": 2.93, "Cl194": -0.68, "sum over the atoms from the gas": 0.18}, "gap_eV": {"r²SCAN+rVV10": 3.31, "HSE06-D3(BJ)": 4.31}, "dipole_e_Å": 0.72}, {"state": "the path's start", "is": "a minimum", "energy_eV": -1.04, "lengths_Å": {"Cl194–Ga44": 2.4, "Si193–F183": 3.73, "Si193–Cl194": 2.17}}, {"state": "the saddle", "is": "a saddle", "energy_eV": -0.66, "lengths_Å": {"Cl194–Ga44": 2.36, "Si193–F183": 2.26, "Si193–Cl194": 2.29}, "angles_deg": {"Si193–Cl194–Ga44": 118, "Cl194–Si193–F183": 75}, "imaginary_wavenumber_per_cm": 83, "bonded_neighbours_Å": {"Ga44": "F96 1.88, F171 1.88, F172 1.88, F175 1.90, F173 1.91, Cl194 2.36", "F183": "Ga45 1.79, Si193 2.26", "Si193": "C200 1.84, C196 1.85, Cl195 2.10, Cl194 2.29, F183 2.26", "Cl194": "Si193 2.29, Ga44 2.36"}, "bader_charges_e": {"Ga44": 2.17, "F183": -0.77, "Si193": 2.9, "Cl194": -0.65}, "gap_eV": {"r²SCAN+rVV10": 3.32, "HSE06-D3(BJ)": 4.32}, "dipole_e_Å": 1.0}, {"state": "the path's end", "is": "a minimum", "energy_eV": -1.66, "lengths_Å": {"Cl194–Ga44": 2.17, "Si193–F183": 1.66, "Si193–Cl194": 3.71}, "bonded_neighbours_Å": {"Ga44": "F172 1.89, F96 1.91, F171 1.92, F173 1.97, F175 1.98, Cl194 2.17", "F183": "Si193 1.66, Ga45 2.00", "Si193": "F183 1.66, C196 1.82, C200 1.83, Cl195 2.09", "Cl194": "Ga44 2.17"}, "bader_charges_e": {"Ga44": 2.12, "F183": -0.86, "Si193": 3.03, "Cl194": -0.6}, "gap_eV": {"r²SCAN+rVV10": 3.04, "HSE06-D3(BJ)": 4.12}, "dipole_e_Å": 1.33, "other_bonds_since_the_reactants": "Ga16–Cl195 formed"}, {"state": "the surface after the step", "is": "a minimum", "lengths_Å": {"Cl194–Ga44": 3.87}, "bonded_neighbours_Å": {"Ga44": "F173 1.83, F96 1.84, F172 1.84, F171 1.84, F175 1.85", "Cl194": "Ga45 2.14"}, "bader_charges_e": {"Ga44": 2.22, "Cl194": -0.56}, "gap_eV": {"r²SCAN+rVV10": 3.32, "HSE06-D3(BJ)": 4.37}, "band_edges_from_the_vacuum_eV": {"r²SCAN+rVV10": {"highest_filled": -9.01, "lowest_empty": -5.69}, "HSE06-D3(BJ)": {"highest_filled": -9.7, "lowest_empty": -5.33}}, "dipole_e_Å": 0.08, "other_bonds_since_the_reactants": "Ga45–Cl194 formed"}, {"state": "the leaving gas", "is": "a molecule of SiC₂H₆ClF", "lengths_Å": {"Si193–F183": 1.6}, "bonded_neighbours_Å": {"F183": "Si193 1.60", "Si193": "F183 1.60, C196 1.84, C200 1.84, Cl195 2.06"}, "bader_charges_e": {"F183": -0.87, "Si193": 3.08}, "homo_lumo_gap_eV": {"r²SCAN+rVV10": 7.41, "HSE06-D3(BJ)": 7.7}}]}, "structures": {"about": "Positions in Å of the reacting groups and the atoms that hold them, with the vacuum along +z. The minima and saddles are r²SCAN+rVV10's. The slab is periodic in its plane, so two bonded atoms may be printed a cell apart.", "the path's start": "Ga16 -2.63 4.24 14.68; Ga44 1.22 7.72 14.91; Ga45 0.97 4.19 15.07; F96 -0.55 7.33 15.37; F171 3.01 8.11 14.47; F172 0.94 9.52 15.37; F173 0.69 8.09 13.12; F175 1.53 5.92 14.46; F183 0.57 4.63 16.71; Si193 0.38 7.77 18.71; Cl194 1.86 7.32 17.19; Cl195 -1.08 6.37 18.63; C196 -0.26 9.45 18.36; H197 -0.91 9.76 19.19; H198 0.54 10.18 18.24; H199 -0.88 9.43 17.46; C200 1.40 7.54 20.23; H201 1.79 6.53 20.28; H202 2.24 8.24 20.25; H203 0.78 7.72 21.11", "the saddle": "Ga16 -2.61 4.25 14.74; Ga44 1.19 7.69 14.94; Ga45 1.03 4.16 15.02; F96 -0.60 7.28 15.32; F171 2.98 8.07 14.49; F172 0.92 9.50 15.37; F173 0.69 8.07 13.13; F175 1.52 5.89 14.44; F183 0.89 4.59 16.75; Si193 0.07 5.97 18.35; Cl194 1.62 7.21 17.21; Cl195 -1.65 4.96 17.72; C196 -0.68 7.45 19.15; H197 -1.41 7.11 19.89; H198 0.08 8.04 19.65; H199 -1.20 8.07 18.43; C200 1.11 4.91 19.45; H201 1.01 3.86 19.19; H202 2.16 5.19 19.38; H203 0.78 5.06 20.48", "the path's end": "Ga16 -2.61 4.19 14.84; Ga44 1.29 7.74 15.04; Ga45 1.03 4.17 14.88; F96 -0.54 7.26 15.32; F171 3.05 8.14 14.39; F172 0.88 9.57 15.31; F173 0.74 8.04 13.17; F175 1.54 5.87 14.43; F183 0.60 4.70 16.76; Si193 -0.40 4.65 18.09; Cl194 1.91 7.37 17.09; Cl195 -2.03 3.60 17.30; C196 -0.94 6.29 18.64; H197 -1.71 6.14 19.40; H198 -0.11 6.84 19.08; H199 -1.37 6.90 17.85; C200 0.46 3.54 19.26; H201 0.72 2.59 18.80; H202 1.39 4.02 19.60; H203 -0.16 3.34 20.13", "the deeper bound state": "Ga29 -2.07 11.27 14.81; Ga44 1.16 7.79 14.68; Ga45 0.96 4.23 15.14; F96 -0.48 7.34 15.37; F171 2.96 8.11 14.46; F172 1.00 9.47 15.43; F173 0.60 8.19 12.98; F175 1.54 5.99 14.49; F183 -1.50 10.88 16.65; Si193 -1.66 11.05 18.32; Cl194 0.53 4.84 17.15; Cl195 -0.34 9.67 19.02; C196 -3.39 10.61 18.71; H197 -3.60 9.58 18.42; H198 -3.57 10.72 19.78; H199 -4.10 11.26 18.18; C200 -1.14 12.77 18.69; H201 -1.15 12.93 19.77; H202 -0.12 12.94 18.32; H203 -1.81 13.49 18.23"}, "run_times": ["search for a molecule's low forms with the learned potential OrbMol-v2, 2 runs (11 atoms): 19 s each on 8 vCPUs (AMD EPYC).", "search for the step's paths with the learned potential PET-MAD and D3(BJ) (203 atoms): 5,009 s on 16 vCPUs (Intel Xeon).", "r²SCAN+rVV10 relaxation, with the learned potential PET-MAD choosing the steps, 12 runs (192 to 203 atoms): 59 to 263 s each on 16 vCPUs (AMD EPYC).", "r²SCAN+rVV10 single point, with a search for lower electronic states, 15 runs (192 to 203 atoms): 102 to 503 s each on 16 vCPUs (AMD EPYC, Intel Xeon).", "r²SCAN+rVV10 relaxation of a molecule in the DFT code, with the learned potential PET-MAD choosing the steps, 3 runs (11 atoms): 19 to 31 s each on 8 vCPUs (AMD EPYC).", "r²SCAN+rVV10 single point of a molecule in the DFT code, with a search for lower electronic states, 5 runs (11 atoms): 28 to 42 s each on 8 vCPUs (AMD EPYC).", "r²SCAN+rVV10 search for saddles and their ends in the DFT code, with the learned potential PET-MAD choosing the steps (203 atoms): 3,499 s on 16 vCPUs (AMD EPYC).", "rev-vdW-DF2 single point of a molecule in the DFT code, with a search for lower electronic states, 4 runs (11 atoms): 21 to 32 s each on 8 vCPUs (AMD EPYC).", "RPBE single point of a molecule in the DFT code, with a search for lower electronic states, 4 runs (11 atoms): 11 to 16 s each on 8 vCPUs (AMD EPYC).", "HSE06-D3(BJ) single point of a molecule in the DFT code, with a search for lower electronic states, 4 runs (11 atoms): 25 to 34 s each on 8 vCPUs (AMD EPYC).", "ωB97M-V single point of a molecule in the DFT code, with a search for lower electronic states, 2 runs (11 atoms): 68 to 112 s each on 8 vCPUs (AMD EPYC).", "rev-vdW-DF2 single point, with a search for lower electronic states, 4 runs (192 to 203 atoms): 66 to 299 s each on 16 vCPUs (AMD EPYC, Intel Xeon).", "RPBE single point, with a search for lower electronic states, 4 runs (192 to 203 atoms): 50 to 114 s each on 16 vCPUs (AMD EPYC).", "HSE06-D3(BJ) single point, with a search for lower electronic states, 3 runs (192 atoms): 19 to 21 s each on one H200.", "ωB97M-V single point, with a search for lower electronic states, 3 runs (192 atoms): 53 to 58 s each on one H200.", "rev-vdW-DF2 single points on 4 structures in the DFT code, with a search for lower electronic states (203 atoms): 357 s on 16 vCPUs (AMD EPYC).", "RPBE single points on 4 structures in the DFT code, with a search for lower electronic states (203 atoms): 295 s on 16 vCPUs (AMD EPYC).", "HSE06-D3(BJ) single points on 4 structures in the DFT code, with a search for lower electronic states (203 atoms): 93 s on one H200.", "ωB97M-V single points on 4 structures in the DFT code, with a search for lower electronic states (203 atoms): 259 s on one H200.", "r²SCAN+rVV10 force constants by finite differences in the DFT code, 5 runs (192 to 203 atoms): 720 to 2,635 s each on 16 vCPUs (AMD EPYC).", "r²SCAN+rVV10 force constants by finite differences in the DFT code, 2 runs (11 atoms): 260 to 350 s each on 8 vCPUs (AMD EPYC).", "search for bound states with the learned potential PET-MAD and D3(BJ) (203 atoms): 521 s on 16 vCPUs (AMD EPYC).", "HSE06-D3(BJ) single point, with a search for lower electronic states (203 atoms): 25 s on one H100.", "ωB97M-V single point, with a search for lower electronic states (203 atoms): 85 s on one H100.", "search for low forms with the learned potential PET-MAD and D3(BJ) (192 atoms): 2,413 s on 16 vCPUs (AMD EPYC).", "r²SCAN+rVV10 relaxation of a molecule in the DFT code, with the learned potential OrbMol-v2 choosing the steps, 2 runs (11 atoms): 19 to 20 s each on 16 vCPUs (AMD EPYC).", "a run of the DFT code that needed more memory, 2 runs (11 atoms): 52 to 53 s each on 8 vCPUs (AMD EPYC).", "ωB97M-V single point of a molecule in the DFT code, with a search for lower electronic states, 2 runs (11 atoms): 19 to 21 s each on one H200."]}